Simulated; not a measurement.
{"formula": "NaPb3", "space_group": "Pm-3m", "property": "electric field gradients and quadrupole couplings", "method": {"name": "r²SCAN", "program": "dft", "known_error": "In our tests on 74 crystals, 83 quadrupole couplings of various elements lay typically 10% from the measured ones, and within 25% four times in five, though small ones can be far off."}, "notes": ["The gradients are for atoms at rest. Vzz is the tensor's principal value of largest size.", "Spin–orbit coupling is left out, which can move the gradients at and beside Pb. In our tests it moved some heavy elements' by next to nothing, and Bi's in Bi₂Se₃ by over half.", "We haven't compared a gradient at Pb with measurement, so the known error doesn't cover it."], "values": {"sites": {"Na": {"Vzz_1e21_V_per_m2": 0.0}, "Pb": {"Vzz_1e21_V_per_m2": 10.1, "asymmetry": 0.0, "Vzz_axis": "along ⟨100⟩"}}}, "structure": {"cell": {"a": 4.895}, "sites": [["Na", "1a", 0, 0, 0], ["Pb", "3c", 0, 0.5, 0.5]], "relaxed_in": "r²SCAN", "starting_structure": "a measured one from the Crystallography Open Database"}, "ground_state": {"method": "r²SCAN", "program": "dft", "energy_above_hull_meV_per_atom": 0, "magnetic_order": "none"}, "notes_on_the_results": {"notes": ["Among the atoms of Pb, Vzz lies along 3 different directions.", "By Löwdin's projections, Pb's p orbital along the axis of Vzz holds 0.72 electrons, and the two across it 0.85 each on average. These counts move charge from anions to cations, so they compare only between sites with like neighbours, and to about 0.03 electron. In our tests an imbalance of under 0.2 electron followed the gradient poorly.", "The remaining notes are on the crystal's structure and ground state.", "An estimate puts this formula's other structure higher. It rests on a stored DFT result in the DFT code's r²SCAN."]}, "run_times": {"this_property": ["r²SCAN single point with electric field gradients, 2 runs (4 atoms): 9 s (3,456 k-points) and 16 s (8,788 k-points) on 4 vCPUs (AMD EPYC).", "r²SCAN single point (4 atoms, 2,048 k-points): 7 s on 4 vCPUs (AMD EPYC).", "Together these used 2.1 vCPU-minutes."]}}